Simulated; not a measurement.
{"formula": "NaCa2RhO4", "space_group": "Cmmm", "property": "band gap", "method": {"name": "HSE06, without phonons or spin–orbit coupling, but for the values that name the coupling", "program": "dft", "known_error": "In our tests on 13 compounds of Ru, Rh or Os without moments, to which it gave under 2.3 eV, HSE06's gap was always wider than the measured one, by 0.35 eV on average."}, "notes": ["If this gap lies between the filled and the empty d levels of Rh, excitations within that shell can absorb light far below it.", "Coordinates of k are in the reciprocal axes of the conventional cell."], "structure": {"cell": {"a": 6.585, "b": 9.147, "c": 3.251}, "sites": [["Na", "2a", 0, 0, 0], ["Ca", "4f", 0.25, 0.25, 0.5], ["Rh", "2b", 0.5, 0, 0], ["O", "4h", 0.2912, 0, 0.5], ["O", "4i", 0, 0.2642, 0]], "relaxed_in": "r²SCAN", "starting_structure": "a calculated one, made by putting other elements into a structure from the Materials Project or the Crystallography Open Database and relaxing it with the learned potential PET-OMat"}, "values": {"band_gap_eV": 2.73, "gap_type": "direct", "valence_top_at": "zone-boundary point k = (0, 1, 0)", "conduction_bottom_at": "zone-boundary point k = (0, 1, 0)", "least_direct_gap_eV": 2.73, "band_gap_with_spin_orbit_eV": 2.73}, "ground_state": {"method": "r²SCAN", "program": "dft", "energy_above_hull_meV_per_atom": 28, "band_gap_eV": 1.31, "magnetic_order": "none"}, "notes_on_the_results": {"notes": ["Spin–orbit coupling doesn't change the gap in r²SCAN on this structure, and so is taken not to change HSE06's."]}, "run_times": {"this_property": ["HSE06 single point with band energies (8 atoms, 128 k-points, bands at 1 k-point): 7 s on 16 vCPUs (AMD EPYC).", "r²SCAN+SOC single point with band energies (8 atoms, 96 k-points, with a search for the band edges over many further k-points): 5 s on 16 vCPUs (AMD EPYC).", "Together these used 3.2 vCPU-minutes.", "Of these, the runs added for a study of the band edges with spin–orbit coupling (methods run: r²SCAN+SOC) used 80 vCPU-seconds.", "A calculation may also rest on runs that weren't added for it."]}}